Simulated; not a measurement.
{"formula": "SrCa2IrO5", "space_group": "Immm", "property": "altermagnetism and spin splitting", "method": {"name": "r²SCAN", "program": "dft", "known_error": "Its classing of a given order agreed with a second analysis for all 137 antiferromagnets in our tests, so it is as sure as the calculated order and structure."}, "notes": ["These values belong to the calculated collinear order, which may well not be the real one, and another order would have others.", "In the calculated order, spins are opposed in half of the Ir–Ir pairs at 3.75 Å. The real crystal's pattern can be another.", "The values leave out spin–orbit coupling.", "The remaining notes are on the crystal's structure and ground state.", "The ground state leaves out spin–orbit coupling, which may narrow its gap.", "r²SCAN can choose the wrong magnetic order, or give one to a crystal that really has none."], "caution": "The crystal's structure or ground state is in some doubt; see the notes after the results.", "values": {"is_altermagnet": false, "largest_spin_moment_within_a_sphere_μB": 0.27}, "structure": {"cell": {"a": 3.746, "b": 5.716, "c": 11.318}, "sites": [["Sr", "2a", 0, 0, 0], ["Ca", "4j", 0.5, 0, 0.2855], ["Ir", "2c", 0.5, 0.5, 0], ["O", "2d", 0.5, 0, 0.5], ["O", "8l", 0, 0.2425, 0.3669]], "relaxed_in": "r²SCAN", "starting_structure": "a calculated one from the Alexandria database"}, "ground_state": {"method": "r²SCAN", "program": "dft", "energy_above_hull_meV_per_atom": 52, "magnetic_order": "antiferromagnetic"}, "notes_on_the_results": {"notes": ["It isn't an altermagnet, since a translation takes one spin's atoms to the other's, which makes the two spins' bands the same at every k-point. None of the orders that were searched is one.", "The remaining notes are on the crystal's structure and ground state.", "In r²SCAN, a gap as narrow as this crystal's is often half the real one, or less."]}}